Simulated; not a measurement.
{"title": "Selective deposition: binding and first reactions of MoCl₅ [molybdenum pentachloride] on Ge(100)-(2×1), with one H on each dimer atom", "notation": "A star marks what is bound to the surface.", "series": [{"series": "Selective deposition: MoCl₅ [molybdenum pentachloride] on each surface", "what_changes": "the surface"}, {"series": "Selective deposition: each precursor on Ge(100)-(2×1), with one H on each dimer atom", "what_changes": "the precursor"}], "method": {"slab": "The slab was cut from the bulk crystal, with 7 atomic layers and an H-capped back. The lowest 2 layers and their H are held. For this record DFT relaxed all but the 32 held atoms of the slab's 80 (Ge₅₆H₂₄), in a periodic cell of 11.31 by 11.31 Å at 90° (1.28 nm²) that is 30 Å high.", "dft": "Plane-wave PAW DFT, with a cutoff of 510 eV (around which the plane waves fade out), a 2×2 mesh of k-points shifted from Γ by 0.5 and 0.5 of a step, Gaussian smearing of 0.01 eV and a dipole correction. Each gas is one molecule in a box, at the same cutoff. Structures were converged on r²SCAN+rVV10's own forces, to 0.03 eV/Å unless a doubt says otherwise, by our optimiser, in which a learned potential only chooses the next point. Each energy is then a single point with a search for lower electronic states, magnetic ones included. The values in HSE06-D3(BJ), optB88-vdW and rev-vdW-DF2 are such single points on r²SCAN+rVV10's structures, and not those methods' own minima or saddles. ωB97M-V was run only where r²SCAN+rVV10 gives the slab a gap of over 1.2 eV in all the states concerned.", "search_for_poses": "Poses of the whole molecule were proposed by the learned potential PET-MAD-S 1.6.0 and another learned potential, from 208 starts and by brief heating. DFT relaxed 6 of the lowest. The bound state is the lowest that stayed whole, of those and of the reactions' own starts, and a lower one may exist.", "search_for_reactions": "The sorts of reaction were chosen by rule, from the molecule's groups and the face's sites. Each was searched with the potential PET-MAD (PET-MAD-S 1.6, learned from r²SCAN without spin), with D3(BJ) added, from many docked starts at a few sites of each kind and from the lowest poses, by climbing from half-made bonds and by driving them. A second search with a learned potential proposed further paths. DFT followed the likeliest paths of the likeliest sorts, going by their tops and by how firmly their products are held. A product is its own path's, and a lower one may lie at another site. A saddle has a negative curvature in DFT, and was followed down on both sides. No barrier was searched for between the gas, the bound state and a path's own start. A lower path, or another reaction altogether, may exist.", "warnings": "The optimiser's points go through the program's interface for dynamics, which can warn of a trajectory's energy whenever the search jumps to an unrelated structure. A real change of electronic state at a given structure shows against its single point, and is then listed as a doubt.", "states": "All of these are r²SCAN+rVV10's, unless a key names another method. An atom's number is its place in the cell, and a bonded neighbour is any atom within about 1.3 times the sum of the covalent radii, which at a saddle can be a mere contact. Energies count from the surface before the step, with any arriving gas far away. An imaginary wavenumber is from DFT's curvature along a direction that the optimiser's model gave, so its size is a lower limit. Bader's charges are left out where their basins were doubtful, and on a slab with covalent bonds between like atoms, where their signs can mislead. Löwdin's are on another scale, and are too positive by the electrons that their orbitals miss, as their mean shows. Atoms' moments are Hirshfeld's. A slab's gap and edges are those of the whole thin slab at its k-points, surface states and underside included, so they aren't the material's own. Those points omit Γ, so they can overstate even the slab's gap, and serve only to compare states. Where a molecule has no bound empty level, its LUMO is a state of its box. The dipole is the whole cell's, and is positive where its positive end is on top. Lists of vibrations hold the other atoms still, and so can give a smaller imaginary one. Positions are those of the molecule and the atoms that hold it, with the vacuum along +z."}, "known_errors": ["This method's transition states missed our check against measurements: r²SCAN+rVV10 put 18 of 19, mostly of small molecules on silicon and metals, lower against the gas than experiments do, and was off by 0.38 eV on average (76% of their mean size, or 3.7 decades in a rate at 250 °C), and rev-vdW-DF2 by 0.30 eV (59%). A second check judged r²SCAN+rVV10's mean errors by pass marks that we fixed beforehand. Its measurements are mostly of small molecules, and its desorptions mostly of weakly bound ones, near 200 K. The 55 free-energy barriers to desorption from metals were 22% off, mostly too high, which passes, but is no better than guessing one value for all (rev-vdW-DF2 was 30% off, mostly too low, and misses). Without Au and Ag r²SCAN+rVV10's error is 32%, which would miss. The 31 on bare oxides and graphite were 18% off, which passes (rev-vdW-DF2 was 29% off, and misses). The 20 prefactors of desorption were 1.5 decades off, mostly too high, which only just passes, but is no better than guessing one value for all. The 16 free-energy barriers to a first reaction on metals were 26% off, mostly too low, which misses (rev-vdW-DF2 was 26% off, mostly too low, and misses). The 14 free-energy barriers to a layer's decomposition on metals were 51% off, mostly too high, which misses, and is no better than guessing one value for all (rev-vdW-DF2 was 50% off, and misses). The worst was four times too high, in a perfect layer that left its fragments no free site, and 3 more layers gave no value. The 10 chances that a precursor reacts at a collision were 4.2 decades off, too high in 8, which misses, and is no better than guessing one value for all (rev-vdW-DF2 was 4.0 decades off, too high in 8, and misses). About half of those references are our estimates from the dose that saturates a face, whereas the calculation is for its best site. The 12 chances that H₂ or CH₄ reacts at a collision with a metal were 1.6 decades off, too high in 12, which passes (rev-vdW-DF2 was 1.0 decades off, too high in 10, and passes). The 43 full layers' densities were 27% off, which misses. On metals the outcome was right for 42 of 43 molecules that react on heating, and 18 of 27 that leave whole, which misses. Another 5 of its slowest cases hadn't ended. No rate was checked for a precursor of Mo, Ru or Hf, on a native oxide, or for any precursor on a layer.", "In r²SCAN+rVV10, 39 bound states moved by 0.02 eV on average (1% of the binding), and by 0.2 eV at most. The tops of 34 fastest reactions moved by 0.11 eV (11% of the barrier): four were lower by 0.1 to 0.5 eV, and three were higher, the worst by 0.8 and 1.2 eV. Once a slower reaction's top fell by 0.5 eV, which made it the fastest. Both searches share their potentials and their rules for sites, so they can miss the same path.", "Outside the rates, energies are electronic ones, extrapolated to no smearing, with no zero-point, thermal or entropy terms and no spin–orbit coupling. They hold for this slab and coverage, and the slab's size wasn't varied for this case.", "The face is one ideal slab, without steps, defects or impurities other than any that its description names, and it carries one such molecule in each cell.", "These are calculated steps on ideal slabs, and no forecast of whether or where a film grows, even where the methods agree. A rule that we built on such steps called 22 of 50 published cases of selective deposition rightly (44%), where always saying “no selectivity” gets 25.", "Our H-terminated Ge(100) is taken to keep all its H, but a dimer's loss of H₂ costs only 1.3 eV on average in r²SCAN+rVV10. So a hot face has some bare dimers, whose reactions are left out, and can outweigh those that are given."], "doubts": ["Some of these results are doubtful; see the notes after them."], "binding": {"value": {"quantity": "adsorption energy, which is negative where it binds. With its sign turned it's the barrier to desorption, if none lies in the way of adsorption", "eV": {"r²SCAN+rVV10": -0.92, "HSE06-D3(BJ)": -1.07, "optB88-vdW": -1.07, "rev-vdW-DF2": -0.86}, "agreement": "The slab's 4 methods with dispersion agree on the sign, and span 0.21 eV, or 23% of r²SCAN+rVV10's value."}, "relaxed_poses_above_the_lowest_in_r²SCAN+rVV10_eV": "0.00, 0.00, 0.00, 0.06 (it reacted), 0.14, 0.14. These are the relaxations' own energies, before any search for a lower magnetic state.", "held_by": "1 bond between its Mo and the face's H", "shortest_distances_Å": {"its Mo to the face's H": 1.97}, "its_most_stretched_bond": "Mo–Cl, by 8%", "states": {"the surface alone": {"bonded_neighbours_Å": {"Ge49": "H73 1.54, Ge41 2.45, Ge42 2.45, Ge52 2.50", "H73": "Ge49 1.54"}, "loewdin_charges_e": {"Ge49": 0.1, "H73": -0.02, "mean of all atoms": 0.03}, "gap_eV": {"r²SCAN+rVV10": 1.39, "HSE06-D3(BJ)": 1.79}, "band_edges_from_the_vacuum_eV": {"r²SCAN+rVV10": {"highest_filled": -4.93, "lowest_empty": -3.54}, "HSE06-D3(BJ)": {"highest_filled": -5.11, "lowest_empty": -3.32}}, "dipole_e_Å": -0.01}, "the free molecule": {"bonded_neighbours_Å": {"Mo81": "Cl86 2.22, Cl85 2.24, Cl82 2.24, Cl84 2.31, Cl83 2.31"}, "loewdin_charges_e": {"Mo81": 1.19, "mean of all atoms": 0.04}, "moments_muB": {"molecule": 1.0, "Mo81": 0.79}, "homo_lumo_gap_eV": {"r²SCAN+rVV10": 0.49, "HSE06-D3(BJ)": 1.66}}, "the bound molecule": {"bonded_neighbours_Å": {"Ge49": "H73 1.58, Ge41 2.44, Ge42 2.44, Ge52 2.48", "H73": "Ge49 1.58, Mo81 1.97", "Mo81": "H73 1.97, Cl82 2.25, Cl84 2.29, Cl83 2.32, Cl85 2.32, Cl86 2.39"}, "loewdin_charges_e": {"Ge49": 0.19, "H73": -0.1, "Mo81": 1.13, "mean of all atoms": 0.03}, "moments_muB": {"cell": 1.0, "Mo81": 1.13, "Cl85": 0.11}, "gap_eV": {"r²SCAN+rVV10": 0.02, "HSE06-D3(BJ)": 0.03}, "dipole_e_Å": -0.8}}, "vibrations": {"method": "r²SCAN+rVV10, harmonic, with imaginary wavenumbers written as negative", "moving_atoms": "HCl5Mo", "zero_point_energy_less_the_reactants_eV": 0.01, "wavenumbers_per_cm": [1868, 723, 644, 397, 365, 350, 312, 272, 181, 162, 156, 155, 138, 98, 94, 72, 54, 51, 44, 25, 19]}, "positions_Å": "Ge41 4.30 4.13 13.98; Ge42 7.17 7.03 14.05; Ge49 6.23 5.05 15.14; Ge52 8.01 3.31 15.24; H73 5.80 5.14 16.65; Mo81 5.21 6.35 18.08; Cl82 4.38 7.54 19.79; Cl83 3.28 5.93 16.87; Cl84 7.48 6.23 18.35; Cl85 4.96 4.32 19.17; Cl86 5.55 8.32 16.76"}, "notes_on_the_binding": ["HSE06-D3(BJ)'s values are less sure, since the program warned of the bound molecule (gap may close)."], "reactions": [{"sort": "exchange of its Cl with the face's Ge–H", "equation": "Ge–H* + MoCl₅ → Ge–MoCl₄* + HCl", "reacting_bonds": {"where_the_path's_search_began": "at a GeH bonded to three Ge, with that group's own hydrogen", "bonds_to_form": ["H75–Cl84", "Mo81–Ge51"], "bonds_to_break": ["Ge51–H75"], "bonds_free_to_break_or_stay": ["Mo81–Cl84"]}, "outcome": "One saddle was found on the path.", "clusters": "A value “on a cluster” is the slab's in HSE06-D3(BJ), plus the named method's less HSE06-D3(BJ)'s on H10Cl5Ge4Mo, which is cut from each structure around the reacting atoms, with H on its 8 cut bonds. A gas is its own cluster. Those runs are the DFT code's, all-electron and scalar-relativistic, with the functionals in x2c-TZVPPall with added diffuse functions, and with no counterpoise correction. Whatever the cluster leaves out, such as most of a molecule's binding by dispersion, stays the hybrid's. As a test of the cut, the change from r²SCAN+rVV10 to HSE06-D3(BJ) in the reaction energy differs by 0.20 eV between cluster and slab, or 36% of that value.", "values": [{"quantity": "barrier, from the bound molecule to the highest saddle", "eV": {"r²SCAN+rVV10": 0.57, "HSE06-D3(BJ)": 0.46, "optB88-vdW": 0.57, "rev-vdW-DF2": 0.53}, "agreement": "The slab's 4 methods with dispersion span 0.11 eV, or 19% of r²SCAN+rVV10's value."}, {"quantity": "energy of the highest saddle, from the reactants apart", "eV": {"r²SCAN+rVV10": -0.35, "HSE06-D3(BJ)": -0.62, "optB88-vdW": -0.5, "rev-vdW-DF2": -0.33}, "agreement": "The slab's 4 methods with dispersion agree on the sign, and span 0.29 eV, or 83% of r²SCAN+rVV10's value."}, {"quantity": "reaction energy with all the products on the surface, from the reactants apart", "eV": {"r²SCAN+rVV10": -0.8, "HSE06-D3(BJ)": -1.28, "optB88-vdW": -0.89, "rev-vdW-DF2": -0.71, "ωB97M-V on a cluster": -1.27}, "agreement": "The slab's 4 methods with dispersion agree on the sign, and span 0.57 eV, or 71% of r²SCAN+rVV10's value."}, {"quantity": "reaction energy with the by-product in the gas, from the reactants apart", "eV": {"r²SCAN+rVV10": -0.55, "HSE06-D3(BJ)": -0.98, "optB88-vdW": -0.64, "rev-vdW-DF2": -0.51, "ωB97M-V on a cluster": -0.99}, "agreement": "The slab's 4 methods with dispersion agree on the sign, and span 0.47 eV, or 85% of r²SCAN+rVV10's value."}, {"quantity": "desorption energy of the by-product, which includes the surface's relaxation afterwards, with no barrier searched for", "eV": {"r²SCAN+rVV10": 0.25, "HSE06-D3(BJ)": 0.31, "optB88-vdW": 0.25, "rev-vdW-DF2": 0.2, "ωB97M-V on a cluster": 0.28}, "agreement": "The slab's 4 methods with dispersion agree on the sign, and span 0.11 eV, or 44% of r²SCAN+rVV10's value."}], "notes": ["HSE06-D3(BJ)'s values, and those on a cluster that build on them, are less sure, since the program warned of the saddle (dispersion reference change).", "ωB97M-V on a cluster gave no energy for the path's start and the saddle. A closed shell or a doublet on the cluster can't stand for the slab's spin."], "states": [{"state": "the path's start", "is": "a minimum", "energy_eV": -0.92, "lengths_Å": {"H75–Cl84": 2.78, "Mo81–Ge51": 3.38, "Ge51–H75": 1.58, "Mo81–Cl84": 2.32}, "bonded_neighbours_Å": {"Ge51": "H75 1.58, Ge43 2.44, Ge44 2.44, Ge56 2.48", "H75": "Ge51 1.58, Mo81 1.96", "Mo81": "H75 1.96, Cl85 2.25, Cl86 2.29, Cl82 2.32, Cl84 2.32, Cl83 2.39", "Cl84": "Mo81 2.32"}, "loewdin_charges_e": {"Ge51": 0.19, "H75": -0.11, "Mo81": 1.13, "Cl84": -0.31, "mean of all atoms": 0.03}, "moments_muB": {"cell": 1.0, "Mo81": 1.13, "Cl84": 0.11}, "gap_eV": {"r²SCAN+rVV10": 0.03, "HSE06-D3(BJ)": 0.04}, "dipole_e_Å": -0.8, "other_bonds_since_the_reactants": "H75–Mo81 formed"}, {"state": "the saddle", "is": "a saddle", "energy_eV": -0.35, "lengths_Å": {"H75–Cl84": 1.56, "Mo81–Ge51": 2.79, "Ge51–H75": 1.92, "Mo81–Cl84": 2.57}, "angles_deg": {"Ge51–H75–Cl84": 177, "Mo81–Cl84–H75": 51, "H75–Ge51–Mo81": 46, "Cl84–Mo81–Ge51": 81}, "imaginary_wavenumber_per_cm": 331, "bonded_neighbours_Å": {"Ge51": "H75 1.92, Ge43 2.46, Ge44 2.49, Ge56 2.50, Mo81 2.79", "H75": "Cl84 1.56, Ge51 1.92, Mo81 2.00", "Mo81": "H75 2.00, Cl85 2.27, Cl86 2.31, Cl83 2.34, Cl82 2.36, Cl84 2.57, Ge51 2.79", "Cl84": "H75 1.56, Mo81 2.57"}, "loewdin_charges_e": {"Ge51": -0.04, "H75": 0.12, "Mo81": 1.05, "Cl84": -0.23, "mean of all atoms": 0.03}, "moments_muB": {"cell": 2.0, "Mo81": 1.47, "Cl83": 0.12}, "gap_eV": {"r²SCAN+rVV10": 0.0, "HSE06-D3(BJ)": 0.0}, "dipole_e_Å": -0.87}, {"state": "the path's end", "is": "a minimum", "energy_eV": -0.8, "lengths_Å": {"H75–Cl84": 1.29, "Mo81–Ge51": 2.59, "Ge51–H75": 4.14, "Mo81–Cl84": 4.06}, "bonded_neighbours_Å": {"Ge51": "Ge43 2.45, Ge56 2.51, Ge44 2.51, Mo81 2.59", "H75": "Cl84 1.29", "Mo81": "Cl83 2.22, Cl86 2.29, Cl85 2.30, Cl82 2.30, Ge51 2.59", "Cl84": "H75 1.29"}, "loewdin_charges_e": {"Ge51": -0.01, "H75": 0.25, "Mo81": 1.01, "Cl84": -0.2, "mean of all atoms": 0.03}, "moments_muB": {"cell": 1.0, "Mo81": 0.94}, "gap_eV": {"r²SCAN+rVV10": 0.17, "HSE06-D3(BJ)": 0.71}, "dipole_e_Å": -0.38}, {"state": "the surface after the step", "is": "a minimum", "lengths_Å": {"Mo81–Ge51": 2.56}, "bonded_neighbours_Å": {"Ge51": "Ge43 2.44, Ge44 2.50, Ge56 2.51, Mo81 2.56", "Mo81": "Cl83 2.23, Cl85 2.26, Cl86 2.31, Cl82 2.32, Ge51 2.56"}, "loewdin_charges_e": {"Ge51": -0.03, "Mo81": 1.01, "mean of all atoms": 0.03}, "moments_muB": {"cell": 1.0, "Mo81": 0.94}, "gap_eV": {"r²SCAN+rVV10": 0.09, "HSE06-D3(BJ)": 0.58}, "band_edges_from_the_vacuum_eV": {"HSE06-D3(BJ)": {"highest_filled": -5.61, "lowest_empty": -5.03}}, "dipole_e_Å": -0.4}, {"state": "the leaving gas", "is": "a molecule of HCl", "lengths_Å": {"H75–Cl84": 1.28}, "bonded_neighbours_Å": {"H75": "Cl84 1.28", "Cl84": "H75 1.28"}, "loewdin_charges_e": {"H75": 0.28, "Cl84": -0.19, "mean of all atoms": 0.05}, "homo_lumo_gap_eV": {"r²SCAN+rVV10": 7.77, "HSE06-D3(BJ)": 8.29}}], "vibrations_at_its_top": {"method": "r²SCAN+rVV10, harmonic, with imaginary wavenumbers written as negative", "moving_atoms": "HCl5GeMo", "zero_point_energy_less_the_reactants_eV": -0.07, "wavenumbers_per_cm": [1166, 700, 414, 351, 331, 301, 284, 236, 201, 188, 164, 158, 145, 140, 122, 114, 98, 76, 62, 60, 49, 29, 25, -477]}, "positions_Å": {"the saddle": "Ge43 4.16 -1.31 14.01; Ge44 6.99 1.50 14.08; Ge51 5.09 0.52 15.36; Ge56 3.35 2.32 15.28; H75 4.39 0.05 17.08; Mo81 6.23 -0.21 17.80; Cl82 5.94 -2.28 16.71; Cl83 8.40 0.00 16.93; Cl84 3.74 -0.33 18.45; Cl85 6.86 -1.07 19.81; Cl86 6.04 2.09 17.99", "the surface after the step": "Ge43 4.15 -1.34 13.97; Ge44 7.00 1.51 14.03; Ge51 5.06 0.52 15.26; Ge56 3.32 2.33 15.26; Mo81 6.23 -0.02 17.47; Cl82 5.94 -2.20 16.74; Cl83 8.46 0.02 17.37; Cl85 5.05 -0.56 19.32; Cl86 5.82 2.21 17.88"}}, {"sort": "a swap of its Cl for the hydrogen of the face's Ge–H", "equation": "Ge–H* + MoCl₅ → Ge–Cl* + MoHCl₄", "reacting_bonds": {"where_the_path's_search_began": "at a GeH bonded to three Ge", "bonds_to_form": ["Ge50–Cl82", "Mo81–H74"], "bonds_to_break": ["Ge50–H74"], "bonds_free_to_break_or_stay": ["Mo81–Cl82"]}, "outcome": "One saddle was found on the path. Another proposed path has a saddle 0.51 eV lower in r²SCAN+rVV10, but was passed over, as its product was poorer or its other stages higher or not found.", "clusters": "A value “on a cluster” is the slab's in HSE06-D3(BJ), plus the named method's less HSE06-D3(BJ)'s on H14Cl5Ge5Mo, which is cut from each structure around the reacting atoms, with H on its 11 cut bonds. A gas is its own cluster. Those runs are the DFT code's, all-electron and scalar-relativistic, with the functionals in x2c-TZVPPall with added diffuse functions, and with no counterpoise correction. Whatever the cluster leaves out, such as most of a molecule's binding by dispersion, stays the hybrid's. As a test of the cut, the change from r²SCAN+rVV10 to HSE06-D3(BJ) in the barrier differs by 0.06 eV between cluster and slab, or 10% of that value.", "values": [{"quantity": "barrier, from the bound molecule to the highest saddle", "eV": {"r²SCAN+rVV10": 0.67, "HSE06-D3(BJ)": 0.52, "optB88-vdW": 0.66, "rev-vdW-DF2": 0.62}, "agreement": "The slab's 4 methods with dispersion span 0.15 eV, or 22% of r²SCAN+rVV10's value."}, {"quantity": "energy of the highest saddle, from the reactants apart", "eV": {"r²SCAN+rVV10": -0.25, "HSE06-D3(BJ)": -0.55, "optB88-vdW": -0.41, "rev-vdW-DF2": -0.24, "ωB97M-V on a cluster": -0.43}, "agreement": "The slab's 4 methods with dispersion agree on the sign, and span 0.31 eV, or 124% of r²SCAN+rVV10's value."}, {"quantity": "reaction energy with all the products on the surface, from the reactants apart", "eV": {"r²SCAN+rVV10": -0.79, "HSE06-D3(BJ)": -1.23, "optB88-vdW": -0.88, "rev-vdW-DF2": -0.71}, "agreement": "The slab's 4 methods with dispersion agree on the sign, and span 0.52 eV, or 66% of r²SCAN+rVV10's value."}, {"quantity": "reaction energy with the by-product in the gas, from the reactants apart", "eV": {"r²SCAN+rVV10": -0.03, "HSE06-D3(BJ)": -0.23, "optB88-vdW": -0.05, "rev-vdW-DF2": -0.03, "ωB97M-V on a cluster": -0.32}, "agreement": "The slab's 4 methods with dispersion agree on the sign, and span 0.20 eV."}, {"quantity": "desorption energy of the by-product, which includes the surface's relaxation afterwards, with no barrier searched for", "eV": {"r²SCAN+rVV10": 0.76, "HSE06-D3(BJ)": 1.0, "optB88-vdW": 0.84, "rev-vdW-DF2": 0.68}, "agreement": "The slab's 4 methods with dispersion agree on the sign, and span 0.32 eV, or 42% of r²SCAN+rVV10's value."}], "notes": ["HSE06-D3(BJ)'s values, and those on a cluster that build on them, are less sure, since the program warned of the path's start and the path's end (gap may close, dispersion reference change).", "ωB97M-V on a cluster gave no energy for the path's end. The program warned that its cluster's electronic state or energy is doubtful."], "states": [{"state": "the saddle", "is": "a saddle", "energy_eV": -0.25, "lengths_Å": {"Ge50–Cl82": 2.44, "Mo81–H74": 1.76, "Ge50–H74": 1.93, "Mo81–Cl82": 2.61}, "angles_deg": {"H74–Ge50–Cl82": 67, "Mo81–Cl82–Ge50": 87, "Ge50–H74–Mo81": 141, "Cl82–Mo81–H74": 65}, "imaginary_wavenumber_per_cm": 52, "bonded_neighbours_Å": {"Ge50": "H74 1.93, Cl82 2.44, Ge42 2.46, Ge53 2.51, Ge47 2.55", "H74": "Mo81 1.76, Ge50 1.93", "Mo81": "H74 1.76, Cl86 2.24, Cl85 2.27, Cl84 2.29, Cl83 2.31, Cl82 2.61", "Cl82": "Ge50 2.44, Mo81 2.61"}, "loewdin_charges_e": {"Ge50": 0.27, "H74": -0.11, "Mo81": 1.09, "Cl82": -0.27, "mean of all atoms": 0.03}, "moments_muB": {"cell": 1.0, "Mo81": 0.89}, "gap_eV": {"r²SCAN+rVV10": 0.33, "HSE06-D3(BJ)": 0.78}, "dipole_e_Å": -0.45}, {"state": "the path's end", "is": "a minimum", "energy_eV": -0.79, "lengths_Å": {"Ge50–Cl82": 2.24, "Mo81–H74": 1.68, "Ge50–H74": 3.18, "Mo81–Cl82": 2.83}, "bonded_neighbours_Å": {"Ge50": "Cl82 2.24, Ge47 2.44, Ge42 2.45, Ge53 2.50", "H74": "Mo81 1.68", "Mo81": "H74 1.68, H75 2.03, Cl86 2.28, Cl85 2.29, Cl84 2.30, Cl83 2.32, Cl82 2.83", "Cl82": "Ge50 2.24, Mo81 2.83"}, "loewdin_charges_e": {"Ge50": 0.28, "H74": -0.08, "Mo81": 1.05, "Cl82": -0.18, "mean of all atoms": 0.03}, "moments_muB": {"cell": 1.0, "Mo81": 0.81}, "gap_eV": {"r²SCAN+rVV10": 0.75, "HSE06-D3(BJ)": 1.32}, "dipole_e_Å": -0.72, "other_bonds_since_the_reactants": "H75–Mo81 formed"}, {"state": "the surface after the step", "is": "a minimum", "lengths_Å": {"Ge50–Cl82": 2.19}, "bonded_neighbours_Å": {"Ge50": "Cl82 2.19, Ge42 2.45, Ge47 2.45, Ge53 2.51", "Cl82": "Ge50 2.19"}, "loewdin_charges_e": {"Ge50": 0.31, "Cl82": -0.27, "mean of all atoms": 0.03}, "gap_eV": {"r²SCAN+rVV10": 1.4, "HSE06-D3(BJ)": 1.79}, "band_edges_from_the_vacuum_eV": {"r²SCAN+rVV10": {"highest_filled": -5.23, "lowest_empty": -3.83}, "HSE06-D3(BJ)": {"highest_filled": -5.42, "lowest_empty": -3.62}}, "dipole_e_Å": -0.23}]}, {"sort": "scission of its Mo–Cl bond", "equation": "MoCl₅ → MoCl₄* + Cl*", "reacting_bonds": {"where_the_path's_search_began": "with the molecule's Mo brought to a GeH bonded to three Ge, and its Cl to a GeH bonded to three Ge, across the bond between those", "bonds_to_form": ["Mo81–Ge49", "Cl83–Ge52"], "bonds_to_break": ["Mo81–Cl83"], "bonds_free_to_break_or_stay": ["Ge49–Ge52"]}, "outcome": "One saddle was found on the path. Another proposed path has a saddle 0.30 eV lower in r²SCAN+rVV10, but was passed over, as its product was poorer or its other stages higher or not found. The product has a lower form, which a learned potential found and DFT relaxed, and the way to it wasn't calculated. The reaction energy is that form's.", "values": [{"quantity": "barrier, from the bound molecule to the highest saddle", "eV": {"r²SCAN+rVV10": 1.05, "HSE06-D3(BJ)": 0.86, "optB88-vdW": 1.07, "rev-vdW-DF2": 1.06}, "agreement": "The slab's 4 methods with dispersion span 0.21 eV, or 20% of r²SCAN+rVV10's value."}, {"quantity": "energy of the highest saddle, from the reactants apart", "eV": {"r²SCAN+rVV10": 0.14, "HSE06-D3(BJ)": -0.21, "optB88-vdW": 0.0, "rev-vdW-DF2": 0.19}, "agreement": "The slab's 4 methods with dispersion disagree on the sign, and span 0.40 eV, or 286% of r²SCAN+rVV10's value."}, {"quantity": "reaction energy with all the products on the surface, from the reactants apart", "eV": {"r²SCAN+rVV10": -0.92, "HSE06-D3(BJ)": -1.46, "optB88-vdW": -1.07, "rev-vdW-DF2": -0.88}, "agreement": "The slab's 4 methods with dispersion agree on the sign, and span 0.58 eV, or 63% of r²SCAN+rVV10's value."}], "notes": ["HSE06-D3(BJ)'s values are less sure, since the program warned of the saddle and the settled product (dispersion reference change)."], "states": [{"state": "the saddle", "is": "a saddle", "energy_eV": 0.14, "lengths_Å": {"Mo81–Ge49": 2.99, "Cl83–Ge52": 2.46, "Mo81–Cl83": 2.59, "Ge49–Ge52": 3.06}, "angles_deg": {"Cl83–Mo81–Ge49": 71, "Ge52–Ge49–Mo81": 86, "Mo81–Cl83–Ge52": 110, "Ge49–Ge52–Cl83": 71}, "imaginary_wavenumber_per_cm": 106, "bonded_neighbours_Å": {"Ge49": "H73 1.62, Ge41 2.43, Ge42 2.46, Mo81 2.99", "Ge52": "H76 1.55, Ge45 2.44, Ge44 2.54, Cl83 2.46", "Mo81": "H73 1.96, Cl85 2.25, Cl86 2.30, Cl84 2.31, Cl82 2.34, Cl83 2.59, Ge49 2.99", "Cl83": "Ge52 2.46, Mo81 2.59"}, "loewdin_charges_e": {"Ge49": 0.14, "Ge52": 0.28, "Mo81": 1.06, "Cl83": -0.26, "mean of all atoms": 0.03}, "moments_muB": {"cell": 1.0, "Mo81": 1.44, "Ge49": -0.27, "Cl84": 0.18}, "gap_eV": {"r²SCAN+rVV10": 0.34, "HSE06-D3(BJ)": 0.62}, "dipole_e_Å": -0.88, "other_bonds_since_the_reactants": "H73–Mo81 formed"}, {"state": "the settled product", "bonded_neighbours_Å": {"Ge49": "H73 1.87, Ge42 2.46, Ge41 2.46, Mo81 2.61, Cl83 2.63", "Ge52": "H76 1.54, Cl83 2.26, Ge44 2.43, Ge45 2.43", "Mo81": "H73 1.76, Cl82 2.30, Cl86 2.31, Cl84 2.31, Cl85 2.33, Ge49 2.61", "Cl83": "Ge52 2.26, Ge49 2.63"}, "loewdin_charges_e": {"Ge49": 0.19, "Ge52": 0.36, "Mo81": 0.98, "Cl83": -0.14, "mean of all atoms": 0.03}, "moments_muB": {"cell": 1.0, "Mo81": 0.83}, "gap_eV": {"r²SCAN+rVV10": 0.71, "HSE06-D3(BJ)": 1.37}, "dipole_e_Å": -0.81}]}], "other_sorts_that_were_searched": [{"sort": "a reaction in which the face's Ge–Ge bond parts", "equation": "MoCl₅ → MoCl₅*, with new covalent bonds", "outcome": "In DFT its product fell back, with no barrier."}], "rates": {"about": "Rates are by transition-state theory, from each named method's energies on r²SCAN+rVV10's structures, with a value for each temperature. The spread is the range of the methods' logarithms. rev-vdW-DF2 and optB88-vdW are close kin, so their agreement shows little. Gases are ideal, with their translation, rigid rotation, symmetry number and spin. Calculated vibrations are r²SCAN+rVV10's harmonic ones, of the whole molecule and of the surface's light atoms that it engages. A small imaginary one counts as real, and any under 50 cm⁻¹ is raised to that. Estimated vibrations come from a rule of ours, which turns a gas's rigid motions into soft vibrations and is fitted to calculated ones, so their prefactors are only typical ones. On 919 calculated states, most of them outside that fit, it misses the free energy's thermal part by 12% on average (about 13-fold in a rate at 280 °C), and by far more with bulky ligands, so it's shifted to match a like calculated state where there is one. Every site is taken to cover 0.2 nm², to match the calculated one, to ignore its neighbours and to trap each molecule that strikes it while it's empty. Desorption follows from that by detailed balance. “At once” marks a constant over kT/h, about 10¹³ s⁻¹, where this theory fails and no spread is given. A reaction's rate is how fast an unreacted site is converted for good, if that were its only reaction. A product can fall back until its by-product leaves, or until a further step uses it up, which is assumed to take a second. Only the time that a site spends unreacted is counted, so a rate can exceed that step's. The rate includes the wait for a molecule, so it can't exceed the collisions, and methods that all reach that limit may still differ on the barrier. Tunnelling, other conformers and a weakly bound molecule's free gliding are left out, so the spread isn't the whole error. These are single steps on an ideal face, and not rates of growth.", "celsius": [150, 250, 350, 450], "gas_pressure_Pa": 10, "log10_collisions_with_a_site_per_second": [4.2, 4.1, 4.1, 4.1], "the_whole_molecule": {"vibrations": "calculated", "entropy_of_adsorption_J_per_mol_K_at_250_C_and_1_bar": -172, "desorption": {"log10_prefactor_per_second_at_250_C": 16.9, "arrhenius_activation_energy_eV_at_250_C": {"r²SCAN+rVV10": 0.81, "rev-vdW-DF2": 0.76, "optB88-vdW": 0.96, "HSE06-D3(BJ)": 0.97}, "log10_rate_constant_per_second": {"r²SCAN+rVV10": [7.2, 9.1, 10.3, 11.2], "rev-vdW-DF2": [7.9, 9.6, 10.8, 11.6], "optB88-vdW": [5.4, 7.6, 9.1, 10.1], "HSE06-D3(BJ)": [5.4, 7.6, 9.1, 10.1], "spread": [2.5, 2.0, 1.7, 1.5]}}, "log10_share_of_sites_taken_if_it_did_not_react": {"r²SCAN+rVV10": [-3.0, -5.0, -6.2, -7.1], "rev-vdW-DF2": [-3.7, -5.5, -6.7, -7.5], "optB88-vdW": [-1.2, -3.5, -5.0, -6.1], "HSE06-D3(BJ)": [-1.2, -3.4, -5.0, -6.0], "spread": [2.5, 2.1, 1.7, 1.5]}}, "reactions": [{"equation": "Ge–H* + MoCl₅ → Ge–MoCl₄* + HCl", "vibrations": "calculated", "over_its_transition_state_from_the_bound_molecule": {"log10_prefactor_per_second_at_250_C": 13.3, "arrhenius_activation_energy_eV_at_250_C": {"r²SCAN+rVV10": 0.52, "rev-vdW-DF2": 0.48, "optB88-vdW": 0.52, "HSE06-D3(BJ)": 0.41}, "log10_rate_constant_per_second": {"r²SCAN+rVV10": [7.1, 8.3, 9.1, 9.7], "rev-vdW-DF2": [7.5, 8.6, 9.4, 9.9], "optB88-vdW": [7.1, 8.3, 9.1, 9.7], "HSE06-D3(BJ)": [8.5, 9.4, 10.0, 10.5], "spread": [1.4, 1.1, 0.9, 0.8]}}, "log10_reverse_rate_constant_per_second": {"r²SCAN+rVV10": [7.6, 8.4, 9.0, 9.4], "rev-vdW-DF2": [8.4, 9.1, 9.6, 9.9], "optB88-vdW": [8.3, 9.0, 9.5, 9.9], "HSE06-D3(BJ)": [5.1, 6.4, 7.3, 7.9], "spread": [3.3, 2.7, 2.3, 2.0]}, "desorption_of_its_by_product": {"log10_prefactor_per_second_at_250_C": 14.5, "arrhenius_activation_energy_eV_at_250_C": {"r²SCAN+rVV10": 0.17, "optB88-vdW": 0.17, "HSE06-D3(BJ)": 0.22}, "log10_rate_constant_per_second": {"r²SCAN+rVV10": [12.4, 12.9, 13.1, "at once"], "rev-vdW-DF2": ["at once", "at once", "at once", "at once"], "optB88-vdW": [12.5, 12.9, "at once", "at once"], "HSE06-D3(BJ)": [11.8, 12.4, 12.7, 12.9]}}, "log10_chance_that_a_colliding_molecule_reacts_before_it_leaves": {"r²SCAN+rVV10": [-0.4, -0.9, -1.3, -1.5], "rev-vdW-DF2": [-0.5, -1.0, -1.4, -1.7], "optB88-vdW": [0.0, -0.1, -0.3, -0.6], "HSE06-D3(BJ)": [0.0, 0.0, 0.0, -0.2], "spread": [0.5, 1.0, 1.4, 1.5]}, "log10_rate_per_site_per_second_if_it_were_the_only_reaction": {"r²SCAN+rVV10": [3.8, 3.3, 2.8, 2.5], "rev-vdW-DF2": [3.7, 3.1, 2.7, 2.4], "optB88-vdW": [4.2, 4.1, 3.8, 3.5], "HSE06-D3(BJ)": [4.2, 4.1, 4.1, 3.9], "spread": [0.5, 1.0, 1.4, 1.5]}}, {"equation": "Ge–H* + MoCl₅ → Ge–Cl* + MoHCl₄", "vibrations": "calculated and estimated", "over_its_transition_state_from_the_bound_molecule": {"log10_prefactor_per_second_at_250_C": 12.2, "log10_rate_constant_per_second": {"r²SCAN+rVV10": [4.4, 5.8, 6.9, 7.6], "rev-vdW-DF2": [4.9, 6.3, 7.3, 7.9], "optB88-vdW": [4.4, 5.9, 6.9, 7.7], "HSE06-D3(BJ)": [6.1, 7.3, 8.1, 8.6], "spread": [1.7, 1.5, 1.2, 1.0]}}, "log10_rate_per_site_per_second_if_it_were_the_only_reaction": {"r²SCAN+rVV10": [1.3, 0.9, 0.6, 0.5], "rev-vdW-DF2": [1.3, 0.8, 0.6, 0.4], "optB88-vdW": [3.2, 2.4, 1.9, 1.6], "HSE06-D3(BJ)": [4.1, 3.7, 3.1, 2.6], "spread": [2.8, 2.9, 2.5, 2.2]}}, {"equation": "MoCl₅ → MoCl₄* + Cl*", "note": "By r²SCAN+rVV10 at 250 °C its product mostly falls back, so its rate rests on the assumed further step, and would be higher if that is quicker.", "vibrations": "calculated and estimated", "over_its_transition_state_from_the_bound_molecule": {"log10_prefactor_per_second_at_250_C": 13.1, "log10_rate_constant_per_second": {"r²SCAN+rVV10": [0.5, 2.9, 4.6, 5.7], "rev-vdW-DF2": [0.5, 2.9, 4.5, 5.7], "optB88-vdW": [0.3, 2.7, 4.4, 5.6], "HSE06-D3(BJ)": [2.8, 4.8, 6.1, 7.1], "spread": [2.5, 2.1, 1.7, 1.5]}}, "log10_rate_per_site_per_second_if_it_were_the_only_reaction": {"r²SCAN+rVV10": [-2.6, -4.1, -5.5, -6.5], "rev-vdW-DF2": [-3.3, -4.5, -5.8, -6.8], "optB88-vdW": [-1.0, -2.6, -4.3, -5.5], "HSE06-D3(BJ)": [1.6, 0.9, -1.1, -2.7], "spread": [4.9, 5.4, 4.7, 4.1]}}]}, "notes_on_the_results": {"doubts": ["In r²SCAN+rVV10 both the bound molecule and the face have gained spin, so an electron has probably moved between them, and the binding includes that.", "D3's coefficients for Mo switch near these structures, by a step of about 0.09 eV for each such atom, so HSE06-D3(BJ)'s values are less sure."]}, "run_times": ["placing of the adsorbate's starts, by geometry alone: 2 s on 4 vCPUs (AMD EPYC).", "relaxations with a learned potential, and not DFT, 2 runs (86 atoms): 1 to 19 s each on one shared H100.", "anneals by molecular dynamics, and relaxations with a learned potential, and not DFT, 5 runs (80 to 86 atoms): 35 to 60 s each on one shared H100.", "search for poses with the learned potential PET-MAD-S 1.6.0 and D3 (86 atoms): 856 s on 16 vCPUs (AMD EPYC).", "r²SCAN+rVV10 relaxation, with the learned potential PET-MAD choosing the steps, 17 runs (80 to 86 atoms): 60 to 1,985 s each on 16 vCPUs (AMD EPYC, Intel Xeon).", "r²SCAN+rVV10 single point, with a search for lower electronic states, 27 runs (80 to 86 atoms): 108 to 2,516 s each on 16 vCPUs (AMD EPYC, Intel Xeon).", "r²SCAN+rVV10 relaxation of a molecule in the DFT code, with the learned potential PET-MAD choosing the steps, 4 runs (2 to 6 atoms): 37 to 102 s each on 8 vCPUs (AMD EPYC, Intel Xeon).", "r²SCAN+rVV10 single point of a molecule in the DFT code, with a search for lower electronic states, 4 runs (2 to 6 atoms): 17 to 88 s each on 8 vCPUs (AMD EPYC, Intel Xeon).", "search for the step's paths with the learned potential PET-MAD and D3(BJ), 3 runs (86 atoms): 1,833 to 3,635 s each on 16 vCPUs (AMD EPYC, Intel Xeon).", "first guesses at the step's saddles with the learned potential PET-MAD and D3(BJ), 3 runs (86 atoms): 190 to 499 s each on 16 vCPUs (AMD EPYC).", "searches for saddles and their ends with a learned potential, and not DFT, 9 runs (86 atoms): 9 to 419 s each on one shared H100.", "turning groups about their bonds, with no energies, 3 runs: 2 to 4 s each on 4 vCPUs (AMD EPYC, Intel Xeon).", "checks of the proposed structures with the learned potential PET-MAD and D3(BJ), 3 runs (86 atoms): 90 to 225 s each on 8 vCPUs (AMD EPYC).", "r²SCAN+rVV10 search for saddles and their ends in the DFT code, with the learned potential PET-MAD choosing the steps, 5 runs (86 atoms): 3,992 to 8,155 s each on 32 vCPUs (AMD EPYC, Intel Xeon).", "rev-vdW-DF2 single point of a molecule in the DFT code, with a search for lower electronic states, 4 runs (2 to 6 atoms): 25 to 35 s each on 8 vCPUs (AMD EPYC, Intel Xeon).", "optB88-vdW single point of a molecule in the DFT code, with a search for lower electronic states, 4 runs (2 to 6 atoms): 25 to 52 s each on 8 vCPUs (AMD EPYC, Intel Xeon).", "HSE06-D3(BJ) single point of a molecule in the DFT code, with a search for lower electronic states (6 atoms): 12 s on one H200.", "HSE06-D3(BJ) single point of a molecule in the DFT code, with a search for lower electronic states, 2 runs (6 atoms): 27 to 32 s each on 16 vCPUs (AMD EPYC).", "rev-vdW-DF2 single point, with a search for lower electronic states, 3 runs (80 to 86 atoms): 93 to 645 s each on 16 vCPUs (AMD EPYC, Intel Xeon).", "optB88-vdW single point, with a search for lower electronic states, 3 runs (80 to 86 atoms): 239 to 290 s each on 16 vCPUs (AMD EPYC, Intel Xeon).", "HSE06-D3(BJ) single point, with a search for lower electronic states (80 atoms): 749 s on 16 vCPUs (AMD EPYC).", "rev-vdW-DF2 single points on 4 structures in the DFT code, with a search for lower electronic states, 3 runs (86 atoms): 747 to 1,857 s each on 16 vCPUs (Intel Xeon).", "optB88-vdW single points on 4 structures in the DFT code, with a search for lower electronic states, 3 runs (86 atoms): 760 to 1,888 s each on 16 vCPUs (AMD EPYC, Intel Xeon).", "HSE06-D3(BJ) single points on 4 structures in the DFT code, with a search for lower electronic states, 3 runs (86 atoms): 3,224 to 4,241 s each on 32 vCPUs (AMD EPYC, Intel Xeon).", "HSE06-D3(BJ) single point of a molecule in the DFT code, with a search for lower electronic states (2 atoms): 36 s on 8 vCPUs (AMD EPYC).", "HSE06-D3(BJ) single point, with a search for lower electronic states, 2 runs (86 atoms): 540 to 2,835 s each on 32 vCPUs (AMD EPYC, Intel Xeon).", "rev-vdW-DF2 single points on 3 structures in the DFT code, with a search for lower electronic states (86 atoms): 1,058 s on 16 vCPUs (Intel Xeon).", "optB88-vdW single points on 3 structures in the DFT code, with a search for lower electronic states (86 atoms): 715 s on 16 vCPUs (AMD EPYC).", "HSE06-D3(BJ) single points on 3 structures in the DFT code, with a search for lower electronic states (86 atoms): 1,985 s on 32 vCPUs (AMD EPYC).", "r²SCAN+rVV10 force constants by finite differences in the DFT code, 9 runs (80 to 86 atoms): 141 to 6,763 s each on 16 vCPUs (AMD EPYC, Intel Xeon).", "r²SCAN+rVV10 force constants by finite differences in the DFT code, 2 runs (2 to 6 atoms): 34 to 429 s each on 8 vCPUs (AMD EPYC, Intel Xeon).", "single points of a molecule or a capped cluster in HSE06-D3(BJ), ωB97M-V, r²SCAN+rVV10, in a triple-zeta basis, in the DFT code, 11 runs (2 to 25 atoms): 6 to 321 s each on 8 vCPUs (AMD EPYC, Intel Xeon)."]}